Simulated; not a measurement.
{"material": "amorphous Si₉₄Ca₆ oxynitride with 80% N", "nominal_atomic_percent": {"Ca": 2.51, "N": 46.47, "O": 11.62, "Si": 39.4}, "how_its_cells_were_made": "The learned potential PET-MAD-S 1.6 cooled 6 melts of about 100 atoms (starting temperature 3800 to 4200 K) at 84 to 93 K/ps, with its pressure corrected to DFT's, to 45% of their starting temperature, and then to 300 K in a few ps. VASP, in r²SCAN+rVV10 without spin, then relaxed each glass's atoms and volume at 0 K. Springs kept the hot anions from pairing. So fast a quench leaves more disorder than a real glass has, and the composition may really crystallise or unmix.", "cell": "Number 6 of 6. One cell's values scatter about the glass's.", "atoms_in_the_cell": {"Ca": 3, "N": 46, "O": 12, "Si": 39}, "structure": {"method": "A learned potential's quench, last relaxed in r²SCAN+rVV10 by our DFT code.", "cubic_cell_side_angstrom": 10.466, "positions_angstrom": {"Ca": [[5.92, 4.68, 2.2], [10.36, 9.88, 3.17], [5.56, 6.88, 5.36]], "N": [[0.81, 1.64, 4.18], [2.91, 8.22, 1.75], [5.29, 5.67, 8.91], [7.71, 8.88, 9.28], [3.43, 7.66, 8.84], [2.45, 10.08, 10.28], [5.5, 2.3, 9.99], [2.33, 3.37, 2.49], [3.43, 5.59, 6.84], [8.58, 1.95, 3.08], [4.52, 0.19, 1.57], [1.9, 5.4, 4.61], [7.79, 8.16, 4.66], [4.09, 5.89, 1.06], [5.94, 4.56, 6.79], [9.17, 1.01, 8.35], [3.73, 1.01, 3.95], [6.91, 0.08, 0.3], [1.46, 5.7, 1.97], [4.62, 1.16, 6.63], [3.19, 3.13, 5.52], [7.98, 8.41, 1.54], [7.65, 4.43, 9.1], [3.85, 3.07, 8.15], [10.17, 3.99, 9.64], [9.14, 6.74, 9.95], [7.19, 10.4, 6.53], [8.2, 4.41, 1.27], [10.15, 4.09, 3.72], [4.77, 4.98, 4.36], [4.65, 10.26, 8.59], [7.65, 6.7, 7.35], [6.44, 0.05, 3.75], [5.27, 8.97, 5.84], [7.52, 4.89, 4.53], [9.54, 8.28, 7.25], [6.79, 2.07, 7.91], [1.66, 7.62, 6.42], [6.03, 2.55, 4.72], [1.46, 9.59, 8.22], [9.35, 1.87, 5.8], [5.37, 7.95, 0.42], [6.42, 2.27, 1.97], [8.42, 2.06, 10.44], [9.85, 9.78, 10.39], [9.83, 6.31, 5.33]], "O": [[0.75, 1.54, 9.84], [1.09, 7.8, 3.78], [2.36, 4.28, 10.19], [8.9, 6.45, 2.91], [4.72, 8.64, 3.28], [0.36, 9.93, 5.67], [1.64, 1.41, 6.86], [1.31, 6.08, 8.63], [1.38, 3.72, 7.67], [1.88, 0.38, 2.24], [6.15, 6.87, 2.73], [0.23, 8.09, 1.52]], "Si": [[6.75, 9.51, 5.15], [1.01, 6.76, 5.09], [4.81, 10.27, 3.25], [5.72, 1.19, 0.79], [8.83, 4.99, 10.26], [4.5, 4.62, 7.78], [2.55, 2.75, 7.08], [7.07, 2.82, 9.4], [2.7, 4.78, 1.22], [6.79, 5.39, 8.01], [2.97, 9.93, 1.35], [6.79, 8.87, 0.28], [3.17, 9.4, 8.89], [6.89, 1.69, 3.53], [1.52, 7.38, 2.22], [8.08, 1.3, 7.03], [8.69, 7.34, 6.05], [0.63, 8.89, 6.96], [3.35, 4.81, 5.24], [9.84, 2.29, 9.45], [5.01, 1.74, 8.3], [9.4, 8.18, 0.54], [0.88, 10.36, 9.67], [4.44, 1.96, 5.2], [8.35, 0.09, 9.73], [1.19, 4.53, 9.06], [4.61, 7.54, 1.96], [6.14, 4.21, 5.12], [4.52, 6.78, 9.94], [9.74, 2.51, 4.2], [8.56, 7.64, 8.53], [2.29, 1.71, 3.21], [0.47, 1.1, 5.81], [8.08, 2.77, 1.56], [2.47, 6.76, 7.68], [9.03, 5.34, 4.11], [1.27, 4.54, 3.26], [5.38, 10.15, 6.99], [7.67, 7.49, 2.95]]}}, "density": {"method": "The volume that VASP's r²SCAN+rVV10 gave after the learned potential's quench.", "known_error": "It was 4% from the measured density (root mean square) in 45 oxide glasses and dense films.", "g_per_cm3": 2.97}, "thermal_conductivity": {"method": "Calculated by the harmonic theory of Allen and Feldman, in r²SCAN+rVV10 without spin, by our plane-wave PAW DFT code. That relaxed the cell's atoms again at its volume, to 0.003 eV/Å, and found its force constants by perturbation theory, at 500 eV and Γ. They were interpolated to 4×4×4 wavevectors, with the long-ranged forces of the Born charges. A mode's diffusivity sums its couplings to the others by the heat flux, and we gave that sum's delta function a Gaussian's standard deviation of 1.8 meV, which is four spacings of the lower half of the modes. The modes have Bose–Einstein statistics, and the structure is frozen at every temperature. Anharmonicity, the long free paths of sound waves, any electrons' heat and a film's interfaces are left out.", "known_error": "It usually reads low, and it failed its check on films. For about 55 bulk oxide glasses at room temperature, it gave a median 0.8 of the measured value, and 0.65 to 1.1 for eight in ten. About a quarter of those were measured as diffusivities, which we multiplied by our own heat capacities. For 19 oxide and nitride films the median was 0.8 too, but that range was 0.5 to 1.6, and it predicted the changes between one laboratory's films no better than assuming none. In–Zn and In–Ga–Zn oxides read 0.45 to 0.75, and no oxide of Hf or Zr could be checked. Other temperatures are nearly unchecked, and the cold values can be much lower still, as Si₃N₄'s was at 100 K.", "cautions": ["Some of these results are doubtful; see the notes after them."], "at_300_k_w_per_m_k": 1.29, "along_x_y_and_z_at_300_k_w_per_m_k": [1.3, 1.3, 1.25], "by_temperature_w_per_m_k": {"100 K": 0.463, "150 K": 0.754, "200 K": 0.982, "250 K": 1.15, "300 K": 1.29, "400 K": 1.46, "500 K": 1.57, "600 K": 1.64}, "notes_on_the_results": {"cautions": ["In this cell, halving or doubling the Gaussian changes the value at 100 K by 13%."]}}, "dielectric_response": {"method": "Perturbation theory in r²SCAN+rVV10 by our DFT code, on a shifted 2×2×2 mesh, with the ions' part from the harmonic modes at Γ. One soft mode can dominate that part in a cell.", "known_error": "These weren't themselves checked against measurements. In 356 oxide cells both constants were a median 2% above those of a method in VASP, whose static constant erred by about 25% against measured oxides. That one was 1.6 to 1.8 times too high for five of nine films with much La or Zr, and only 0.4 to 0.6 of the four highest measured constants, those of Nb₂O₅, SrTa₂O₆, LaLuO₃ and a bismuth borate.", "electronic_dielectric_constant": 3.78, "static_dielectric_constant": 9.11, "mean_born_charges_e": {"Ca": 2.49, "N": -2.39, "O": -2.02, "Si": 3.24}}, "run_times": ["r²SCAN+rVV10 relaxation, perturbation theory with a field and Allen–Feldman sums in our DFT code (100 atoms): 357 s on 16 vCPUs (AMD EPYC)."]}